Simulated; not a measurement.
{"formula": "FeNi5Pd6", "space_group": "P2/m", "property": "Bader charges", "method": {"name": "r²SCAN, with Bader's analysis of the density", "program": "our DFT code", "known_error": "In our tests on over 100 crystals, our DFT code's and VASP's mean charges of an element differed by 0.01 e in the median, and by about 0.3 e at most, in perchlorates, where our DFT code's match a calculation with all the electrons."}, "notes": ["Sites are numbered by element in the order of the structure's list, and are given only where an element's atoms differ by 0.05 e or more.", "A Bader charge is not an oxidation state: in a salt it's usually smaller, and in an alloy it also counts how the atoms share the space.", "Our own script averages the atoms' charges, and gives any maximum of the density on a bond between two like atoms of a non-metal or metalloid to those atoms.", "Electrons between the atoms, as in an electride, count as an atom's unless the density has a maximum there.", "The remaining notes are on the crystal's structure and ground state.", "r²SCAN puts the magnetic metals Cr, Fe and Co too low in energy beside many of their compounds, so one that has been made can seem unstable, most of all where that element is among its competing phases.", "r²SCAN can give a metal moments that are too large, or that the real one lacks, and can choose the wrong order."], "caution": "The crystal's structure or ground state is in some doubt; see the notes after the results.", "values": {"mean_charges_e": {"Fe": 0.78, "Ni": 0.24, "Pd": -0.33}, "charges_of_unlike_sites_e": {"Ni1": 0.2, "Ni2": 0.23, "Ni3": 0.26}, "mean_basin_volumes_Å3": {"Fe": 10.3, "Ni": 11.0, "Pd": 15.2}}, "structure": {"cell": {"a": 4.484, "b": 5.405, "c": 6.474, "beta": 93.2}, "sites": [["Fe", "1a", 0, 0, 0], ["Ni", "1b", 0, 0.5, 0], ["Ni", "2m", 0.3309, 0, 0.6676], ["Ni", "2n", 0.3301, 0.5, 0.6698], ["Pd", "2j", 0.5, 0.2503, 0], ["Pd", "4o", 0.1684, 0.2506, 0.3339]], "relaxed_in": "r²SCAN", "starting_structure": "a calculated one from the Alexandria database"}, "ground_state": {"method": "r²SCAN", "program": "our DFT code", "energy_above_hull_meV_per_atom": 62, "magnetic_order": "ferromagnetic"}, "notes_on_the_results": {"notes": ["The remaining notes are on the crystal's structure and ground state.", "A non-collinear magnetic order, of which none was calculated, is likely to be lower."]}, "run_times": {"this_property": ["Our DFT code, r²SCAN single point with Bader charges (12 atoms, 550 k-points, spin-polarised): 1.7 min on 16 vCPUs (AMD EPYC)."]}}